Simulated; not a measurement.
{"material": "amorphous Ta₀.₇Lu₀.₃O₂.₂ on 4H-SiC", "family": "amorphous insulators on GaN and silicon carbide", "design": {"channel": "4H-SiC", "host": "Ta", "guest": "Lu", "share": 0.3, "nitrogen": 0}, "what": "one cell of amorphous Ta₀.₇Lu₀.₃O₂.₂", "formula": "Lu9Ta21O66", "method": "Quenched from the melt with the learned potential PET-MAD, which also gave the vibrations, and relaxed with its cell in r²SCAN (our DFT code). The gap with vibrations is from one snapshot, so its difference from the gap at rest is noisy. A gap is at Γ. It passes over one filled level for every 20 anions, and up to as many empty ones that are spread over fewer than ten atoms. The optical permittivity is from r²SCAN in VASP.", "check_against_measurements": {"summary": "Barriers for holes were compared with 18 photoemission values from three groups, mostly of simple oxides on GaN. A change of insulator within one group's values was 0.63 eV off, against 1.03 eV for predicting no change, but among the metal oxides alone it was hardly better than predicting no change. Barriers for electrons failed the same check (1.6 eV off, no better than no change), and oxynitrides, the interface's own dipole and the other properties are unchecked.", "properties": {"barrier for holes": {"bar": "missed, with an error in a change of 0.63 eV, where 0.5 was allowed and predicting no change gives 1.03", "least_change_taken_as_resolved": "0.65 eV"}}, "failed": {"barrier for electrons": "an error in a change of 1.63 eV, against a bar of 0.50 and 1.60 for predicting no change"}}, "known_limit": "Against 12 measured cases on GaN and SiC, ten of this method's conduction edges were within about 0.8 eV, as often high as low. MgO's was about 3 eV too low, and that of an oxide of Al and Ti 1.5 eV too high. So a change in the barrier for electrons between insulators was no better than predicting none.", "caveats": ["By our own rule, a cell is partly crystallised if its cations' strongest Bragg peak is over half a perfect crystal's. Glassy ones have 0.15 to 0.4 of it, and some lie between.", "The hybrid's gaps of these glasses can miss those of real films by about 2 eV either way. Silica's is 9.9 eV against a measured 8.9 (Afanas'ev and Stesmans, 2000), and MgO's barriers on GaN are 2.3 eV for holes and 0.1 for electrons, against a measured 1.2 and 2.8 (Supardan and colleagues, 2019)."], "quench_ps": 13.8, "partly_crystallised": false, "density_g_cm3": 7.758, "optical_permittivity_zz": 3.901, "gap_ev": {"r2scan": 3.997, "hse06": 5.109, "dielectric_dependent_pbe0": 5.938, "dielectric_dependent_pbe0_with_vibrations": 5.543}, "cations": {"Lu": {"anions_around": 6.556, "median_bond_angstrom": 2.267}, "Ta": {"anions_around": 5.619, "median_bond_angstrom": 1.966}}, "largest_force_left_ev_angstrom": 0.03, "structure_from_learned_potential": {"lattice_angstrom": [[11.078, 0.0, 0.0], [0.0, 11.078, 0.0], [0.0, 0.0, 11.078]], "sites_fractional": [["O", 0.7955, 0.0326, 0.2494], ["Lu", 0.8036, 0.6915, 0.8849], ["O", 0.2751, 0.2901, 0.4226], ["O", 0.1112, 0.2445, 0.6173], ["Ta", 0.2393, 0.4474, 0.3616], ["O", 0.905, 0.1472, 0.4334], ["O", 0.3872, 0.7714, 0.805], ["Ta", 0.5073, 0.6702, 0.8609], ["O", 0.6389, 0.7805, 0.83], ["O", 0.7983, 0.5048, 0.771], ["O", 0.3658, 0.5461, 0.9147], ["O", 0.597, 0.8779, 0.6163], ["O", 0.1675, 0.8533, 0.7886], ["O", 0.9242, 0.8912, 0.446], ["Lu", 0.2088, 0.1702, 0.973], ["Ta", 0.4818, 0.9498, 0.5035], ["O", 0.8344, 0.4711, 0.4006], ["O", 0.8536, 0.8, 0.7247], ["Ta", 0.9166, 0.3215, 0.3724], ["O", 0.7479, 0.2306, 0.9675], ["O", 0.2534, 0.113, 0.7927], ["O", 0.0487, 0.0173, 0.5949], ["Ta", 0.9674, 0.1666, 0.6187], ["Ta", 0.3169, 0.9497, 0.804], ["Ta", 0.0843, 0.8512, 0.9508], ["O", 0.1869, 0.3734, 0.9809], ["O", 0.9938, 0.7155, 0.8912], ["O", 0.8691, 0.2933, 0.2207], ["O", 0.011, 0.1768, 0.022], ["O", 0.4601, 0.2302, 0.2444], ["O", 0.624, 0.0148, 0.4315], ["O", 0.3596, 0.3792, 0.6581], ["Ta", 0.7643, 0.4044, 0.9266], ["Lu", 0.0169, 0.3645, 0.1033], ["O", 0.3438, 0.9995, 0.2236], ["Ta", 0.3077, 0.1359, 0.305], ["O", 0.9136, 0.1745, 0.7796], ["O", 0.5028, 0.2038, 0.698], ["Ta", 0.7262, 0.8961, 0.1541], ["O", 0.7449, 0.7351, 0.0783], ["O", 0.7708, 0.6459, 0.5259], ["O", 0.4087, 0.2344, 0.9828], ["O", 0.6516, 0.5647, 0.9252], ["O", 0.7992, 0.0279, 0.6002], ["Ta", 0.627, 0.5831, 0.1065], ["O", 0.7116, 0.0359, 0.8266], ["O", 0.7409, 0.824, 0.3246], ["O", 0.9771, 0.5552, 0.609], ["Ta", 0.796, 0.9961, 0.4132], ["Ta", 0.73, 0.9158, 0.71], ["Ta", 0.4019, 0.3263, 0.126], ["O", 0.2443, 0.2303, 0.1635], ["O", 0.2822, 0.742, 0.2132], ["O", 0.314, 0.4555, 0.212], ["O", 0.1472, 0.5925, 0.3358], ["Lu", 0.3058, 0.1959, 0.6131], ["Ta", 0.1143, 0.7006, 0.1934], ["O", 0.7696, 0.4781, 0.0833], ["Lu", 0.3818, 0.8637, 0.0935], ["O", 0.454, 0.8132, 0.4202], ["Ta", 0.0965, 0.9551, 0.4355], ["Lu", 0.5597, 0.1497, 0.878], ["O", 0.2019, 0.6994, 0.5896], ["O", 0.5675, 0.9194, 0.1404], ["Ta", 0.2023, 0.5449, 0.9499], ["Lu", 0.2762, 0.7345, 0.417], ["O", 0.9341, 0.662, 0.2691], ["Lu", 0.0477, 0.7132, 0.6952], ["Ta", 0.8789, 0.1087, 0.9377], ["Ta", 0.5323, 0.3761, 0.6924], ["O", 0.2474, 0.9178, 0.4903], ["O", 0.7969, 0.9841, 0.028], ["O", 0.3923, 0.9837, 0.6568], ["O", 0.3964, 0.1002, 0.4543], ["Ta", 0.796, 0.6581, 0.3563], ["O", 0.9808, 0.9735, 0.8924], ["O", 0.2053, 0.7176, 0.0084], ["Ta", 0.8267, 0.4923, 0.5968], ["O", 0.529, 0.4425, 0.1065], ["O", 0.9284, 0.3951, 0.9334], ["O", 0.1409, 0.0914, 0.3452], ["O", 0.6505, 0.4081, 0.5826], ["Lu", 0.3089, 0.5676, 0.6687], ["O", 0.2272, 0.9627, 0.9864], ["O", 0.5036, 0.5601, 0.7245], ["O", 0.0276, 0.8313, 0.1133], ["O", 0.8836, 0.3243, 0.5654], ["O", 0.6573, 0.6004, 0.2732], ["O", 0.1537, 0.5638, 0.7916], ["O", 0.4464, 0.9839, 0.911], ["O", 0.6063, 0.3502, 0.8436], ["O", 0.502, 0.6947, 0.0415], ["O", 0.0695, 0.3702, 0.3234], ["O", 0.0862, 0.55, 0.0981], ["O", 0.3328, 0.5372, 0.4688], ["O", 0.1092, 0.8179, 0.3351]]}, "structure_after_r2scan": {"lattice_angstrom": [[10.805, -0.198, 0.033], [-0.198, 10.822, 0.025], [0.033, 0.025, 11.775]], "sites_fractional": [["O", 0.7857, 0.0446, 0.2573], ["Lu", 0.8127, 0.7853, 0.92], ["O", 0.3008, 0.2786, 0.4306], ["O", 0.1244, 0.2438, 0.6233], ["Ta", 0.2529, 0.434, 0.3777], ["O", 0.9065, 0.1441, 0.4288], ["O", 0.3876, 0.7664, 0.7842], ["Ta", 0.5139, 0.6815, 0.8556], ["O", 0.6396, 0.8066, 0.8304], ["O", 0.7405, 0.4455, 0.7339], ["O", 0.3736, 0.5452, 0.907], ["O", 0.5833, 0.876, 0.6236], ["O", 0.1609, 0.8653, 0.7972], ["O", 0.9173, 0.8872, 0.4426], ["Lu", 0.2152, 0.1804, 0.9789], ["Ta", 0.4664, 0.9331, 0.511], ["O", 0.8272, 0.4596, 0.3999], ["O", 0.8559, 0.8187, 0.7278], ["Ta", 0.9236, 0.3164, 0.3729], ["O", 0.7498, 0.2356, 0.9494], ["O", 0.27, 0.1241, 0.8055], ["O", 0.051, 0.0159, 0.5848], ["Ta", 0.973, 0.1685, 0.6161], ["Ta", 0.3184, 0.9549, 0.8031], ["Ta", 0.0952, 0.8453, 0.961], ["O", 0.1795, 0.3808, 0.9836], ["O", 0.9917, 0.7093, 0.8983], ["O", 0.9195, 0.3104, 0.2198], ["O", 0.0034, 0.1869, 0.0024], ["O", 0.4801, 0.2197, 0.2493], ["O", 0.6175, 0.9934, 0.4372], ["O", 0.371, 0.3859, 0.667], ["Ta", 0.754, 0.4187, 0.8997], ["Lu", 0.984, 0.387, 0.0621], ["O", 0.3394, 0.985, 0.2318], ["Ta", 0.3213, 0.1259, 0.309], ["O", 0.9325, 0.1549, 0.772], ["O", 0.5175, 0.2065, 0.7044], ["Ta", 0.7174, 0.9131, 0.1627], ["O", 0.7494, 0.7497, 0.095], ["O", 0.7491, 0.6381, 0.5045], ["O", 0.4145, 0.2262, 0.0032], ["O", 0.6859, 0.5936, 0.9153], ["O", 0.796, 0.0331, 0.589], ["Ta", 0.6427, 0.5851, 0.0901], ["O", 0.7164, 0.0434, 0.8168], ["O", 0.7363, 0.823, 0.3173], ["O", 0.935, 0.5642, 0.6338], ["Ta", 0.7902, 0.9943, 0.4133], ["Ta", 0.7259, 0.9243, 0.7018], ["Ta", 0.4149, 0.3187, 0.142], ["O", 0.2555, 0.2225, 0.1728], ["O", 0.2732, 0.7332, 0.2057], ["O", 0.3392, 0.4428, 0.2389], ["O", 0.1505, 0.5727, 0.3314], ["Lu", 0.3215, 0.1965, 0.6146], ["Ta", 0.1026, 0.6872, 0.2099], ["O", 0.7801, 0.4733, 0.0631], ["Lu", 0.3727, 0.8588, 0.0924], ["O", 0.4503, 0.7861, 0.439], ["Ta", 0.0974, 0.9503, 0.4381], ["Lu", 0.5563, 0.1561, 0.8812], ["O", 0.1875, 0.696, 0.5921], ["O", 0.5546, 0.9216, 0.15], ["Ta", 0.2092, 0.5525, 0.9413], ["Lu", 0.2634, 0.7202, 0.4236], ["O", 0.9269, 0.6489, 0.2712], ["Lu", 0.0388, 0.7104, 0.7097], ["Ta", 0.8741, 0.1089, 0.9219], ["Ta", 0.546, 0.3839, 0.6983], ["O", 0.2544, 0.9105, 0.4871], ["O", 0.7737, 0.9911, 0.0263], ["O", 0.3792, 0.9908, 0.6562], ["O", 0.406, 0.0894, 0.4518], ["Ta", 0.7791, 0.6538, 0.3478], ["O", 0.9588, 0.9501, 0.9158], ["O", 0.2334, 0.7301, 0.9835], ["Ta", 0.8021, 0.4796, 0.5751], ["O", 0.531, 0.4478, 0.0911], ["O", 0.9223, 0.4124, 0.8908], ["O", 0.1461, 0.0871, 0.3518], ["O", 0.6251, 0.4055, 0.5581], ["Lu", 0.3162, 0.5803, 0.6722], ["O", 0.2231, 0.9747, 0.9935], ["O", 0.5194, 0.5701, 0.7298], ["O", 0.0373, 0.8188, 0.1126], ["O", 0.8833, 0.3173, 0.5624], ["O", 0.654, 0.5879, 0.2527], ["O", 0.1598, 0.5667, 0.7913], ["O", 0.4486, 0.9746, 0.9084], ["O", 0.5794, 0.358, 0.8626], ["O", 0.5136, 0.6967, 0.0255], ["O", 0.0831, 0.3598, 0.4004], ["O", 0.0901, 0.5613, 0.0899], ["O", 0.3298, 0.5364, 0.4831], ["O", 0.1045, 0.8093, 0.3415]]}, "run_times": ["r²SCAN and HSE06 on the channel's crystal in our DFT code (8 atoms): 8 s on 16 vCPUs (Intel Xeon).", "melt, quench and vibrations of the glass with PET-MAD, 6 runs (96 atoms): 981 to 3,598 s each on 4 vCPUs (AMD EPYC, Intel Xeon).", "r²SCAN relaxation of the glass in our DFT code, 6 runs (96 atoms): 207 to 634 s each on 16 vCPUs (AMD EPYC, Intel Xeon).", "levels of the glass in our DFT code, once with HSE06 and twice with dielectric-dependent PBE0, 6 runs (96 atoms): 291 to 834 s each on 16 vCPUs (AMD EPYC, Intel Xeon).", "melt and quench of the insulator on the channel with PET-MAD, 10 runs (276 atoms): 590 to 1,591 s each on 16 vCPUs (AMD EPYC, Intel Xeon).", "r²SCAN relaxation of the stack in our DFT code, 10 runs (372 atoms): 273 to 892 s each on 16 vCPUs (Intel Xeon)."]}